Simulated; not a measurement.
{"formula": "FeVO4", "space_group": "P-1", "property": "electric field gradients and quadrupole couplings", "method": {"name": "r²SCAN+U (U = 2.5 eV on Fe and 1 eV on V)", "program": "dft", "known_error": "In our tests on 74 crystals, none a known magnet or with a U, 83 quadrupole couplings lay typically 10% from the measured ones, but small ones can be far off, and in four salts with nearly degenerate d orbitals Fe's Mössbauer splittings were mostly 1.6 to 3 times too large."}, "notes": ["The gradients are for atoms at rest. Vzz is the tensor's principal value of largest size. A coupling is the size of eQVzz/h, for the isotope's tabulated quadrupole moment Q (Stone, IAEA, INDC(NDS)-0833, 2021). A site's number counts its element's sites in the structure's order.", "The gradients are those of the magnetic state, whose order, uneven filling of the orbitals or slight distortion can give a site a gradient or an asymmetry that the structure's symmetry forbids. Where it makes a site's atoms differ, the largest is given. An NQR line leaves out the hyperfine field of that order, which would split it.", "The remaining notes are on the crystal's structure and ground state.", "In our tests on oxides, the gap in r²SCAN with a U missed measured ones by 0.5 eV on average, and was about as often too wide as too narrow.", "r²SCAN+U can choose the wrong magnetic order, or give one to a crystal that really has none."], "caution": "Some of these results are doubtful; see the notes after them.", "structure": {"cell": {"a": 6.715, "b": 8.074, "c": 9.352, "alpha": 96.8, "beta": 106.44, "gamma": 101.6}, "sites": [["Fe", "2i", 0.0266, 0.1957, 0.4856], ["Fe", "2i", 0.2431, 0.8067, 0.088], ["Fe", "2i", 0.4673, 0.3899, 0.7113], ["V", "2i", 0.0059, 0.4972, 0.7576], ["V", "2i", 0.2004, 0.1014, 0.8419], ["V", "2i", 0.4772, 0.2004, 0.3718], ["O", "2i", 0.0499, 0.3546, 0.3468], ["O", "2i", 0.0557, 0.2006, 0.9269], ["O", "2i", 0.0551, 0.0294, 0.6472], ["O", "2i", 0.1503, 0.3732, 0.6765], ["O", "2i", 0.1602, 0.5958, 0.9296], ["O", "2i", 0.2365, 0.6325, 0.2352], ["O", "2i", 0.2541, 0.9373, 0.9242], ["O", "2i", 0.2669, 0.7976, 0.5393], ["O", "2i", 0.3519, 0.0149, 0.2482], ["O", "2i", 0.3565, 0.2317, 0.5177], ["O", "2i", 0.4516, 0.2378, 0.8587], ["O", "2i", 0.4734, 0.3717, 0.2805]], "relaxed_in": "r²SCAN+U (U = 2.5 eV on Fe and 1 eV on V)", "starting_structure": "a measured one from the Crystallography Open Database"}, "values": {"sites": {"Fe1": {"Vzz_1e21_V_per_m2": -2.46, "asymmetry": 0.59}, "Fe2": {"Vzz_1e21_V_per_m2": -1.72, "asymmetry": 0.33}, "Fe3": {"Vzz_1e21_V_per_m2": 5.8, "asymmetry": 0.69}, "V1": {"Vzz_1e21_V_per_m2": 1.39, "asymmetry": 0.83, "Vzz_axis": "at 83° to its shortest bond (to O)", "isotope": "51V", "quadrupole_coupling_size_MHz": 1.75, "highest_NQR_line_MHz": 0.347}, "V2": {"Vzz_1e21_V_per_m2": -2.6, "asymmetry": 0.93, "Vzz_axis": "at 66° to its shortest bond (to O)", "isotope": "51V", "quadrupole_coupling_size_MHz": 3.27, "highest_NQR_line_MHz": 0.635}, "V3": {"Vzz_1e21_V_per_m2": 2.48, "asymmetry": 0.84, "Vzz_axis": "at 68° to its shortest bond (to O)", "isotope": "51V", "quadrupole_coupling_size_MHz": 3.12, "highest_NQR_line_MHz": 0.619}, "O1": {"Vzz_1e21_V_per_m2": 3.74, "asymmetry": 0.48, "isotope": "17O", "quadrupole_coupling_size_MHz": 2.32, "highest_NQR_line_MHz": 0.667}, "O2": {"Vzz_1e21_V_per_m2": 3.73, "asymmetry": 0.54, "isotope": "17O", "quadrupole_coupling_size_MHz": 2.31, "highest_NQR_line_MHz": 0.66}, "O3": {"Vzz_1e21_V_per_m2": -3.82, "asymmetry": 0.72, "isotope": "17O", "quadrupole_coupling_size_MHz": 2.36, "highest_NQR_line_MHz": 0.655}, "O4": {"Vzz_1e21_V_per_m2": -4.37, "asymmetry": 0.51, "isotope": "17O", "quadrupole_coupling_size_MHz": 2.7, "highest_NQR_line_MHz": 0.775}, "O5": {"Vzz_1e21_V_per_m2": 3.01, "asymmetry": 0.85, "isotope": "17O", "quadrupole_coupling_size_MHz": 1.87, "highest_NQR_line_MHz": 0.506}, "O6": {"Vzz_1e21_V_per_m2": -4.27, "asymmetry": 0.52, "isotope": "17O", "quadrupole_coupling_size_MHz": 2.64, "highest_NQR_line_MHz": 0.757}, "O7": {"Vzz_1e21_V_per_m2": 3.08, "asymmetry": 0.54, "isotope": "17O", "quadrupole_coupling_size_MHz": 1.9, "highest_NQR_line_MHz": 0.544}, "O8": {"Vzz_1e21_V_per_m2": 3.83, "asymmetry": 0.63, "isotope": "17O", "quadrupole_coupling_size_MHz": 2.37, "highest_NQR_line_MHz": 0.667}, "O9": {"Vzz_1e21_V_per_m2": 4.01, "asymmetry": 0.46, "isotope": "17O", "quadrupole_coupling_size_MHz": 2.48, "highest_NQR_line_MHz": 0.717}, "O10": {"Vzz_1e21_V_per_m2": -4.38, "asymmetry": 0.55, "isotope": "17O", "quadrupole_coupling_size_MHz": 2.71, "highest_NQR_line_MHz": 0.773}, "O11": {"Vzz_1e21_V_per_m2": -3.73, "asymmetry": 0.62, "isotope": "17O", "quadrupole_coupling_size_MHz": 2.31, "highest_NQR_line_MHz": 0.65}, "O12": {"Vzz_1e21_V_per_m2": 4.27, "asymmetry": 0.5, "isotope": "17O", "quadrupole_coupling_size_MHz": 2.64, "highest_NQR_line_MHz": 0.758}}}, "ground_state": {"method": "r²SCAN+U", "program": "dft", "energy_above_hull_meV_per_atom": 0, "magnetic_order": "antiferromagnetic"}, "notes_on_the_results": {"notes": ["By Löwdin's projections, V1's d orbitals hold 3.21 electrons, and dxy + dx²−y² − (dxz + dyz)/2 − dz² is +0.08, with z along the axis of Vzz; V2's d orbitals hold 3.21 electrons, and dxy + dx²−y² − (dxz + dyz)/2 − dz² is −0.08, with z along the axis of Vzz; V3's d orbitals hold 3.21 electrons, and dxy + dx²−y² − (dxz + dyz)/2 − dz² is +0.10, with z along the axis of Vzz. These counts move charge from anions to cations, so they compare only between sites with like neighbours, and to about 0.03 electron. A positive imbalance makes Vzz more positive, but uneven p orbitals, which aren't counted, often outweigh it.", "Where the asymmetry is near 1, Vzz's sign and axis say little."]}, "run_times": {"this_property": ["r²SCAN+U single point with electric field gradients (36 atoms, 96 k-points, spin-polarised): 3.5 min on 16 vCPUs (AMD EPYC).", "r²SCAN+U single point (36 atoms, 96 k-points, spin-polarised): 4.0 min on 16 vCPUs (AMD EPYC).", "Together these used 2.0 vCPU-hours."]}}